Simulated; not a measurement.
{"formula": "C26H40O2", "space_group": "P-1", "property": "relaxed structure and formation energy", "method": {"name": "r²SCAN+rVV10", "program": "dft", "known_error": "On molecular and organic crystals with hydrogen in our tests, none with a Hubbard U, it put 14 formation energies 0.1 eV per atom below their measured enthalpies, and made volumes 5% too small, on average. Its competing phases and elements may have used any of our builds. Put on one zero, their energies agreed within 0.13 meV per atom in nine of ten, but about one magnetic run in fifty ended in another state."}, "notes": ["The hull is built from a list of measured and predicted phases of these elements, in the same method. Most of those were relaxed by a learned potential and then loosely by DFT, which in a few left the potential's cell as it was.", "The formation energy leaves out zero-point energy, which matters with so much hydrogen.", "The cohesive energy is relative to free atoms, and not to free molecules.", "An organic compound can lie far above the hull and still keep, since its bonds change only over high barriers.", "The groups are judged by their atoms' distances, and leave out bonds to metals.", "A label such as C1 counts that element's sites, in the structure's order.", "The formation energy is relative to graphite, H₂ molecules and O₂ molecules.", "Our list of phases has no other structure of this formula, so none was compared.", "In a crystal of molecules, the gap in r²SCAN+rVV10 was typically 35 to 45% narrower than by G₀W₀ in our tests."], "structure": {"cell": {"a": 7.19, "b": 8.976, "c": 9.117, "alpha": 63.9, "beta": 90.42, "gamma": 89.3}, "sites": [["C", "2i", 0.0085, 0.2495, 0.4433], ["C", "2i", 0.0392, 0.7989, 0.0149], ["C", "2i", 0.0982, 0.2737, 0.8459], ["C", "2i", 0.1458, 0.3196, 0.3062], ["C", "2i", 0.257, 0.3627, 0.8836], ["C", "2i", 0.2815, 0.8879, 0.5005], ["C", "2i", 0.2904, 0.8869, 0.3497], ["C", "2i", 0.3053, 0.4037, 0.3496], ["C", "2i", 0.3942, 0.4391, 0.7449], ["C", "2i", 0.4189, 0.9649, 0.7075], ["C", "2i", 0.4247, 0.963, 0.5535], ["C", "2i", 0.4469, 0.4751, 0.2139], ["C", "2i", 0.441, 0.9611, 0.2468], ["H", "2i", 0.029, 0.1095, 0.0965], ["H", "2i", 0.0256, 0.361, 0.7341], ["H", "2i", 0.0463, 0.6523, 0.5273], ["H", "2i", 0.074, 0.1532, 0.5541], ["H", "2i", 0.0735, 0.4088, 0.1956], ["H", "2i", 0.098, 0.7022, 0.9859], ["H", "2i", 0.1546, 0.8598, 0.0442], ["H", "2i", 0.1559, 0.1752, 0.8183], ["H", "2i", 0.2001, 0.2201, 0.2792], ["H", "2i", 0.1823, 0.8303, 0.3092], ["H", "2i", 0.1999, 0.4602, 0.913], ["H", "2i", 0.2503, 0.5035, 0.3765], ["H", "2i", 0.304, 0.9074, 0.7876], ["H", "2i", 0.331, 0.2754, 0.9944], ["H", "2i", 0.3216, 0.5287, 0.6345], ["H", "2i", 0.3748, 0.3147, 0.4621], ["H", "2i", 0.377, 0.5635, 0.1011], ["H", "2i", 0.4505, 0.3426, 0.7139], ["H", "2i", 0.4449, 0.9588, 0.1288], ["H", "2i", 0.5029, 0.3754, 0.1874], ["O", "2i", 0.142, 0.8212, 0.6073]], "relaxed_in": "r²SCAN+rVV10", "before_relaxation": {"source": "a measured one from the Crystallography Open Database", "space_group": "P-1", "cell": {"a": 7.223, "b": 9.227, "c": 9.332, "alpha": 63.94, "beta": 89.95, "gamma": 89.96}, "sites": [["C", "2i", 0.0085, 0.2472, 0.4461], ["C", "2i", 0.0393, 0.7953, 0.0189], ["C", "2i", 0.1007, 0.2747, 0.8459], ["C", "2i", 0.1461, 0.3164, 0.3108], ["C", "2i", 0.2579, 0.3642, 0.8815], ["C", "2i", 0.2822, 0.8901, 0.498], ["C", "2i", 0.2938, 0.8909, 0.3509], ["C", "2i", 0.3049, 0.4007, 0.3511], ["C", "2i", 0.3964, 0.4392, 0.7454], ["C", "2i", 0.4158, 0.9628, 0.7037], ["C", "2i", 0.4238, 0.9634, 0.5513], ["C", "2i", 0.4463, 0.4727, 0.217], ["C", "2i", 0.4464, 0.9649, 0.2509], ["H", "2i", 0.021, 0.126, 0.074], ["H", "2i", 0.036, 0.349, 0.748], ["H", "2i", 0.041, 0.6651, 0.529], ["H", "2i", 0.066, 0.162, 0.545], ["H", "2i", 0.077, 0.398, 0.213], ["H", "2i", 0.092, 0.709, 0.999], ["H", "2i", 0.145, 0.85, 0.041], ["H", "2i", 0.156, 0.187, 0.822], ["H", "2i", 0.191, 0.228, 0.288], ["H", "2i", 0.197, 0.841, 0.311], ["H", "2i", 0.209, 0.45, 0.91], ["H", "2i", 0.252, 0.4875, 0.373], ["H", "2i", 0.31, 0.9183, 0.766], ["H", "2i", 0.329, 0.288, 0.975], ["H", "2i", 0.331, 0.515, 0.65], ["H", "2i", 0.37, 0.325, 0.449], ["H", "2i", 0.381, 0.555, 0.117], ["H", "2i", 0.451, 0.3542, 0.7209], ["H", "2i", 0.456, 0.9702, 0.146], ["H", "2i", 0.494, 0.386, 0.194], ["O", "2i", 0.1411, 0.8229, 0.6037]]}}, "values": {"formation_energy_eV_per_atom": -0.175, "energy_above_hull_meV_per_atom": 90, "cohesive_energy_eV_per_atom": 4.58, "band_gap_eV": 3.12, "gap_is_direct": true, "least_direct_gap_eV": 3.12, "density_g_per_cm3": 1.21, "volume_Å3_per_atom": 7.77, "magnetic_order": "none", "covalent_groups_of_non_metals_per_formula_unit": {"C26H40O2": 1}, "dimensions_of_bonding": 0, "is_polar": false, "nearest_neighbours_Å": {"C–H": 1.08, "C–O": 1.35, "C–C": 1.37}, "neighbours": {"C1": "2 H at 1.10 Å (108° apart), 1 O at 1.43 Å and 1 C at 1.51 Å (O–C–C 109°)", "C2": "3 H at 1.09 Å and 1 C at 1.52 Å", "C3, C4, C5, C8, C9 and C12": "2 H at 1.09 to 1.10 Å (106 to 107° apart) and 2 C at 1.51 to 1.52 Å (C–C–C 111 to 114°)", "C6": "1 O at 1.35 Å and 2 C at 1.38 and 1.43 Å", "C7, C10 and C13": "1 H at 1.08 to 1.09 Å and 2 C at 1.37 to 1.41 Å (C–C–C 120 to 122°)", "C11": "3 C (1 at 1.41, 1 at 1.42 and 1 at 1.43 Å)", "H1, H2, H3, H4, H5, H6, H7, H8, H9, H10, H11, H12, H13, H14, H15, H16, H17, H18, H19 and H20": "1 C at 1.08 to 1.10 Å", "O": "2 C at 1.35 and 1.43 Å (117° apart)"}, "lowest_mixture_of_other_formulas": [{"formula": "CH4", "space_group": "I-43m", "share_of_atoms": 0.662, "formation_energy_eV_per_atom": -0.258, "structure_is_from": "the Materials Project"}, {"formula": "C", "share_of_atoms": 0.25}, {"formula": "H2O", "space_group": "R-3", "share_of_atoms": 0.088, "formation_energy_eV_per_atom": -1.067, "structure_is_from": "the Materials Project"}], "energy_above_that_mixture_meV_per_atom": 90}, "measured": ["Measured at 100 K: a = 7.223 Å, b = 9.227 Å, c = 9.332 Å, α = 63.94°, β = 89.95° and γ = 89.96° (Journal of Organic Chemistry, 2010; COD 4025808). The relaxed volume is 5.4% smaller. In the measured cell, the relaxed fractional coordinates put every atom but H within 0.08 Å of its measured place, and every H within 0.25 Å. A measured place of H is often rough, above all where it was found with X-rays, which hardly see H and put it too near the atom that it is bonded to."], "notes_on_the_results": {"notes": ["DFT reaches this structure both by itself and after a learned potential has taken the relaxation's first steps. No distortion of lower symmetry was looked for, except any that an order of spins or orbitals brings, so the crystal may be unstable against one.", "Its volume ends 5% smaller than in the measured structure from which it began. The calculation leaves out thermal and zero-point expansion.", "The strongest bonds, judged by their lengths, form separate C₂₆H₄₀O₂ groups, and the shortest contact between those is H–H at 2.25 Å. Between atoms other than H it is C–C at 3.54 Å.", "No moments survive from a start with parallel spins.", "The band gap is direct, at the zone-boundary point k = (0.5, 0.5, 0.5). Here k is in the reciprocal axes of the conventional cell."]}, "run_times": {"relaxation_and_ground_state": ["The learned potential PET-MAD, first guess at the structure, which DFT may not use (68 atoms): 41 s on 4 vCPUs (AMD EPYC).", "r²SCAN+rVV10 single point, 2 runs (68 atoms, 24 k-points, spin-polarised): 9 to 15 s each on 16 vCPUs (AMD EPYC).", "r²SCAN+rVV10 relaxation, 4 runs (68 atoms): from 10 s (24 k-points, 2 steps) to 34 s (24 k-points, 13 steps) on 16 vCPUs (AMD EPYC), summing to 86 s.", "r²SCAN+rVV10 single point with band energies, 3 runs (68 atoms, 24 k-points): from 11 s (bands at 30 k-points) to 26 s (bands at 107 k-points) on 16 vCPUs (AMD EPYC), summing to 49 s.", "Together these used 45 vCPU-minutes."]}}